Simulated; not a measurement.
{"formula": "La2Pd2AsP", "space_group": "P-6m2", "property": "orbital make-up of the electronic states", "method": {"name": "r²SCAN, with Löwdin's projections of the states", "program": "our DFT code", "known_error": "In our tests on 61 crystals, our DFT code and VASP agreed within 0.05 eV on a centre and 1 point on a share nine times in ten, but another choice of orbitals often changes a share by 10 to 60% of itself, and typically moves a centre by 0.1 eV, or by 0.3 for an early metal's d and 0.7 for a metal's p."}, "notes": ["Our DFT code projects the states on free atoms' orbitals, made orthogonal by Löwdin's method, and our own script averages over energy, so counts and shares are approximate.", "A shell's centre is the mean energy of the middle 80% of its filled states, over all its element's atoms, and its marks are the means around their 10% and 90% points. Its count includes its share of the bonds, so a formally empty shell has one too.", "Energies are from the Fermi level, and states are counted down to −12 eV, or −17 for La 5d, As 4s, As 4p and P 3p. A shell may have gaps between its marks, so its centre is a mean and needn't be a level. Weight in a distant band can pull a mark far out, and the centre too.", "Densities of states are of both spins, and are converged to about 5%, except beside narrow peaks and in dips. Those at the Fermi level are averaged over about 0.1 eV, so beside a steep edge they take in its tail.", "The rest of the states lies in shells that aren't named, such as most elements' outer s, or in no orbital, as between the atoms. Most metals' empty p shells aren't projected on, so their neighbours' counts and shares take in part of that weight.", "The d shell of La is wide enough to take in part of the neighbours' states, so its weight in the filled states and at the Fermi level can be too high.", "The f shell of La is empty in the free atom, so its count is mixed in from other states, and its weight in the filled states and at the Fermi level depends much on the projection."], "structure": {"cell": {"a": 4.346, "c": 7.994}, "sites": [["La", "2g", 0, 0, 0.2465], ["Pd", "1c", "1/3", "2/3", 0], ["Pd", "1f", "2/3", "1/3", 0.5], ["As", "1d", "1/3", "2/3", 0.5], ["P", "1e", "2/3", "1/3", 0]], "relaxed_in": "r²SCAN", "starting_structure": "a calculated one from the Open Quantum Materials Database"}, "values": {"filled_shells": {"La 5d": {"electrons_per_atom": 1.9, "centre_eV": -3.28, "lower_mark_eV": null, "upper_mark_eV": -1.2}, "La 4f": {"electrons_per_atom": 0.2, "centre_eV": -2.36, "lower_mark_eV": -5.2, "upper_mark_eV": -0.8}, "Pd 4d": {"electrons_per_atom": 9.3, "centre_eV": -3.73, "lower_mark_eV": -5.2, "upper_mark_eV": -2.0}, "As 4s": {"electrons_per_atom": 1.5, "centre_eV": -11.56, "lower_mark_eV": -11.8, "upper_mark_eV": -8.3}, "As 4p": {"electrons_per_atom": 3.8, "centre_eV": -3.4, "lower_mark_eV": -5.5, "upper_mark_eV": -1.3}, "P 3p": {"electrons_per_atom": 3.8, "centre_eV": -3.46, "lower_mark_eV": -5.5, "upper_mark_eV": -1.4}}, "states_at_the_fermi_level_per_eV_per_atom": 0.14, "mean_states_per_eV_per_atom_in_ranges_from_the_fermi_level": {"−1.5 to 0 eV": 0.34, "−0.3 to 0 eV": 0.072, "0 to 0.3 eV": 0.6, "0 to 1.5 eV": 0.53}, "shares_at_the_fermi_level_percent": {"La 5d": 61, "Pd 4d": 8, "As 4p": 7, "P 3p": 6, "La 4f": 5, "the rest": 12}, "states_at_the_fermi_level_per_eV_per_atom_of_its_element": {"La 5d": 0.27, "La 4f": 0.023, "Pd 4d": 0.033, "As 4s": 0.002, "As 4p": 0.061, "P 3p": 0.055}}, "ground_state": {"method": "r²SCAN", "program": "our DFT code", "energy_above_hull_meV_per_atom": 7, "magnetic_order": "none"}, "notes_on_the_results": {"notes": ["Part of La 5d lies far down, among the s bands, which pull its lower mark down to −8.2 eV, so that isn't given as a value.", "Within 1.5 eV of the Fermi level the density of states, per eV and atom and averaged over about 0.1 eV, is highest (1.28) at −1.45 eV. It stays above half of that from −2.78 to −1.27 eV, which reaches beyond those 1.5 eV. Within 1.5 eV of the Fermi level it is lowest (0.066) at −0.20 eV."]}, "run_times": {"this_property": ["Our DFT code, r²SCAN single point with density of states (6 atoms, 500 k-points, 2,916-point k-mesh for the density of states): 58 s on 4 vCPUs (AMD EPYC)."]}}